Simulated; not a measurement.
{"formula": "C4H5O3F3", "space_group": "C2", "property": "Bader charges", "method": {"name": "r²SCAN+rVV10, with Bader's analysis of the density", "program": "our DFT code", "known_error": "In our tests on over 100 crystals, our DFT code's and VASP's mean charges of an element differed by 0.01 e in the median, and by about 0.3 e at most, in perchlorates, where our DFT code's match a calculation with all the electrons."}, "notes": ["Sites are numbered by element in the order of the structure's list, and are given only where an element's atoms differ by 0.05 e or more.", "A Bader charge is not an oxidation state: in a salt it's usually smaller, and in an alloy it also counts how the atoms share the space.", "Our own script averages the atoms' charges, and gives any maximum of the density on a bond between two like atoms of a non-metal or metalloid to those atoms.", "The remaining notes are on the crystal's structure and ground state.", "In a crystal of molecules, the gap in r²SCAN+rVV10 was typically 35 to 45% narrower than by G₀W₀ in our tests."], "structure": {"cell": {"a": 10.397, "b": 5.823, "c": 10.226, "beta": 113.33}, "sites": [["C", "4c", 0.0574, 0, 0.2706], ["C", "4c", 0.1682, 0.7464, 0.142], ["C", "4c", 0.1726, 0.9784, 0.2156], ["C", "4c", 0.1824, 0.5027, 0.6609], ["H", "4c", 0.0436, 0.9785, 0.8181], ["H", "4c", 0.0628, 0.169, 0.3177], ["H", "4c", 0.069, 0.8689, 0.3502], ["H", "4c", 0.1581, 0.4212, 0.1701], ["H", "4c", 0.2195, 0.1325, 0.0667], ["O", "4c", 0.157, 0.5725, 0.2171], ["O", "4c", 0.1596, 0.1583, 0.119], ["O", "4c", 0.1761, 0.7358, 0.0265], ["F", "4c", 0.0808, 0.4935, 0.7112], ["F", "4c", 0.1568, 0.339, 0.5621], ["F", "4c", 0.1705, 0.7067, 0.5959]], "relaxed_in": "r²SCAN+rVV10", "starting_structure": "a measured one from the Crystallography Open Database"}, "values": {"mean_charges_e": {"C": 1.04, "H": 0.3, "O": -1.21, "F": -0.68}, "charges_of_unlike_sites_e": {"C1": -0.02, "C2": 1.73, "C3": 0.58, "C4": 1.87, "H1": 0.06, "H2": 0.07, "H3": 0.08, "H4": 0.66, "H5": 0.65, "O1": -1.21, "O2": -1.18, "O3": -1.25}, "mean_basin_volumes_Å3": {"C": 5.7, "H": 4.3, "O": 16.4, "F": 14.7}}, "ground_state": {"method": "r²SCAN+rVV10", "program": "our DFT code", "energy_above_hull_meV_per_atom": 190, "magnetic_order": "none"}, "notes_on_the_results": {"notes": ["The basins leave out 3% of the cell, where the density is under 0.001 electrons per bohr³.", "The remaining notes are on the crystal's structure and ground state.", "Its volume ends 7% smaller than in the measured structure from which it began. The calculation leaves out thermal and zero-point expansion."]}, "run_times": {"this_property": ["Our DFT code, r²SCAN+rVV10 single point with Bader charges (30 atoms, 160 k-points): 18 s on 16 vCPUs (AMD EPYC)."]}}